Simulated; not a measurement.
{"formula": "Na2AuBi", "space_group": "Cmcm", "property": "electric field gradients and quadrupole couplings", "method": {"name": "r²SCAN+rVV10", "program": "dft", "known_error": "These runs use's own PAW data, which differ from the ground state's."}, "notes": ["Spin–orbit coupling is left out, which can move the gradients at and beside Au and Bi. In our tests it moved some heavy elements' by next to nothing, and Bi's in Bi₂Se₃ by over half.", "The remaining notes are on the crystal's structure and ground state.", "The ground state's two gaps alone don't show whether spin–orbit coupling has inverted the bands.", "Without spin–orbit coupling, the gap in r²SCAN+rVV10 of a compound of Pb, Bi or Po can be far wider than the real one, as it is in PbTe and Bi₂Te₃.", "With spin–orbit coupling a gap in r²SCAN+rVV10 is usually too narrow, unless the bands are inverted, so it needn't be nearer the real one than the gap without."], "caution": "The crystal's structure or ground state is in some doubt; see the notes after the results.", "values": {"sites": {"Na": {"Vzz_1e21_V_per_m2": -0.41, "asymmetry": 0.26, "isotope": "23Na", "quadrupole_coupling_size_MHz": 1.03, "highest_NQR_line_MHz": 0.519}, "Au": {"Vzz_1e21_V_per_m2": -33.8, "asymmetry": 0.72, "isotope": "197Au", "quadrupole_coupling_size_MHz": 447, "highest_NQR_line_MHz": 242}, "Bi": {"Vzz_1e21_V_per_m2": -38.0, "asymmetry": 0.63, "Vzz_axis": "along a", "isotope": "209Bi", "quadrupole_coupling_size_MHz": 388, "highest_NQR_line_MHz": 62.5}}}, "structure": {"cell": {"a": 9.35, "b": 7.644, "c": 5.822}, "sites": [["Na", "8g", 0.1798, 0.3265, 0.25], ["Au", "4a", 0, 0, 0], ["Bi", "4c", 0, 0.6913, 0.25]], "relaxed_in": "r²SCAN+rVV10", "starting_structure": "a calculated one from the Materials Project"}, "ground_state": {"method": "r²SCAN+rVV10", "program": "dft", "energy_above_hull_meV_per_atom": 0, "magnetic_order": "none"}, "notes_on_the_results": {"notes": ["The gradients are for atoms at rest. Vzz is the tensor's principal value of largest size. A coupling is the size of eQVzz/h, for the isotope's tabulated quadrupole moment Q (Stone, IAEA, INDC(NDS)-0833, 2021, and for Bi arXiv:2503.19488).", "By Löwdin's projections in the DFT code, Bi's p orbital along the axis of Vzz holds 1.58 electrons, and the two across it 1.34 each on average. These counts move charge from anions to cations, so they compare only between sites with like neighbours, and to about 0.03 electron. In our tests such counts followed large changes of a gradient, but not always those of about 10%.", "The gradient at Au is less sure than the known error says. Those of linear gold(I) were 11 to 38% too small, and those of square-planar gold(III) up to 1.9 mm/s off, most of all where the measured one is near zero.", "The remaining notes are on the crystal's structure and ground state.", "Learned potentials relaxed some other structures of this formula and put them higher, and DFT didn't calculate them, so one may still be lower."]}, "run_times": {"this_property": ["r²SCAN+rVV10 single point with electric field gradients (8 atoms, 180 k-points): 27 s on 4 vCPUs (Intel Xeon).", "r²SCAN+rVV10 single point (8 atoms, 180 k-points): 19 s on 4 vCPUs (AMD EPYC).", "Together these used 3.1 vCPU-minutes."]}}